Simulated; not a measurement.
{"formula": "LaFeO3", "space_group": "Pnma", "property": "relaxed structure and ground state", "method": {"name": "PBE+D3", "program": "dft", "in_general": "The crystal is relaxed with density functional theory in a plane-wave PAW code, using PBE+D3, with spin. That is PBE, a GGA functional, with the D3(BJ) correction for dispersion forces. DFT starts from a learned potential's guess (PET-MAD or PET-OMat) where that lies near the starting structure, and from the starting structure too where the guess goes far. A few collinear magnetic orders are tried wherever a moment survives, and the relaxation keeps the starting symmetry unless such an order lowers it. All this is at 0 K, for perfectly ordered crystals, without zero-point energy, spin–orbit coupling or a Hubbard U."}, "structure": {"cell": {"a": 5.605, "b": 7.842, "c": 5.529}, "sites": [["La", "4c", 0.04, 0.25, 0.4918], ["Fe", "4a", 0, 0, 0], ["O", "4c", 0.4815, 0.25, 0.5789], ["O", "8d", 0.2105, 0.542, 0.7117]], "relaxed_in": "PBE+D3", "starting_structure": "a measured one from the Crystallography Open Database", "before_relaxation": {"space_group": "Pnma", "cell": {"a": 5.565, "b": 7.852, "c": 5.555}, "sites": [["La", "4c", 0.0289, 0.25, 0.4933], ["Fe", "4a", 0, 0, 0], ["O", "4c", 0.486, 0.25, 0.5741], ["O", "8d", 0.2173, 0.5394, 0.7182]]}}, "values": {"volume_Å3_per_atom": 12.15, "density_g_per_cm3": 6.63, "formation_energy_eV_per_atom": -2.467, "band_gap_eV": 0.66, "least_direct_gap_eV": 0.66, "magnetic_order": "antiferromagnetic", "net_spin_moment_μB_per_formula_unit": 0.0, "largest_atomic_spin_moment_μB": 3.54}, "measured": ["Measured at 275 K: a = 5.565 Å, b = 7.852 Å and c = 5.555 Å (Dixon et al., Journal of Solid State Chemistry, 2015; COD 1561805). The relaxed volume is 0.1% larger. In the measured cell, the relaxed fractional coordinates put every atom within 0.07 Å of its measured place."], "notes_on_the_results": {"notes": ["Relaxed LaFeO₃: space group Pnma, 20 atoms in the primitive cell, 12.15 Å³ per atom, 6.63 g/cm³", "Neighbours: La has 10 O (8 at 2.40 to 2.76 and 2 at 3.17 Å) [2 more O at 3.37 Å]. Fe has 6 O (4 at 2.01 and 2 at 2.03 Å) [FeO₆ octahedron]. O1 has 2 Fe at 2.01 Å (154° apart) and 4 La (1 at 2.40, 1 at 2.52 and 2 at 3.17 Å). O2 has 2 Fe at 2.01 and 2.03 Å (154° apart) and 3 La (1 at 2.43, 1 at 2.65 and 1 at 2.76 Å). The shortest La–Fe distance is 3.24 Å, La–La 3.87 Å and Fe–Fe 3.92 Å.", "Formation energy: −2.467 eV per atom, from double hcp La (space group P6_3/mmc), ferromagnetic bcc Fe (space group Im-3m) and O₂ molecules.", "Magnetism: antiferromagnetic, with no net moment. Spins are opposed in all of the Fe–Fe pairs at 3.92 Å and in all at 3.94 Å. The spins form alternating (110) layers, 2.3 Å apart. The pairs that O bridges at over 140° are Fe–O–Fe at 3.92 Å (154°) and 3.94 Å (154°), all opposed. The moments within atomic spheres, whose radii are about 0.4 of each atom's shortest bond and so grow with it, are Fe ±3.54 μB.", "This is the lowest state found from 30 collinear starts. On one structure close to the final one, rougher runs with fewer k-points give the states these energies in meV per Fe, by the share of Fe–Fe pairs that are opposed: this order (all at 3.92 Å and all at 3.94 Å), −167; none at 3.92 Å and all at 3.94 Å, −63; none at 3.92 Å and half at 3.94 Å, −13.8; all at 3.92 Å and none at 3.94 Å, −9.8; parallel, 0. With each relaxed and with the full k-points, this state lies 86 meV per Fe below parallel spins. The list leaves out further states, from −5.6 up. In the list, the states at −63, −13.8, −9.8 and 0 are metals.", "Band gap (PBE+D3): 0.66 eV, direct, at the zone-boundary point k = (0, 0.5, 0.5). Here k is in the reciprocal axes of the conventional cell."]}, "run_times": {"this_calculation": ["PBE+D3 single point, 21 runs (20 atoms): from 8 s (90 k-points, light settings) to 43 s (90 k-points, spin-polarised, light settings) on 4 vCPUs, summing to 9.1 min.", "PBE+D3 single point, 19 runs (spin-polarised): from 8 s (40 atoms, 36 k-points, light settings) to 83 s (40 atoms, 48 k-points, light settings) on 16 vCPUs, summing to 6.7 min.", "PBE+D3 relaxation, 3 runs (20 atoms, spin-polarised): from 13 s (90 k-points, 7 steps) to 21 s (150 k-points, 7 steps) on 16 vCPUs (AMD EPYC), summing to 50 s.", "PBE+D3 single point with band energies, 2 runs (20 atoms, 150 k-points, spin-polarised): 9 s (bands at 6 k-points) and 22 s (bands at 181 k-points) on 16 vCPUs (AMD EPYC).", "s-dftd3, D3 dispersion energies at several volumes (20 atoms): 2 s on 4 vCPUs (Intel Xeon).", "Together these used 2.7 vCPU-hours."]}}